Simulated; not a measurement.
{"formula": "Sc3Ag2Zn", "space_group": "P4/mmm", "property": "orbital make-up of the electronic states", "method": {"name": "r²SCAN, with Löwdin's projections of the states", "program": "our DFT code", "known_error": "In our tests on 61 crystals, our DFT code and VASP agreed within 0.05 eV on a centre and 1 point on a share nine times in ten, but another choice of orbitals often changes a share by 10 to 60% of itself, and typically moves a centre by 0.1 eV, or by 0.3 for an early metal's d and 0.7 for a metal's p."}, "notes": ["Our DFT code projects the states on free atoms' orbitals, made orthogonal by Löwdin's method, and our own script averages over energy, so counts and shares are approximate.", "A shell's centre is the mean energy of the middle 80% of its filled states, over all its element's atoms, and its marks are the means around their 10% and 90% points. Its count includes its share of the bonds, so a formally empty shell has one too.", "In our tests against measurement (in arXiv:1505.05245 and arXiv:2007.11150), r²SCAN put the d states of Zn and Cd 1.6 to 3.2 eV too high.", "Energies are from the Fermi level, and states are counted down to −12 eV, or −17 for Sc 3d and Zn 3d. A shell may have gaps between its marks, so its centre is a mean and needn't be a level. Weight in a distant band can pull a mark far out, and the centre too.", "Densities of states are of both spins, and are converged to about 5%, except beside narrow peaks and in dips. Those at the Fermi level are averaged over about 0.1 eV, so beside a steep edge they take in its tail.", "The rest of the states lies in shells that aren't named, such as most elements' outer s, or in no orbital, as between the atoms. Most metals' empty p shells aren't projected on, so their neighbours' counts and shares take in part of that weight.", "The d shell of Sc is wide enough to take in part of the neighbours' states, so its weight in the filled states and at the Fermi level can be too high."], "values": {"filled_shells": {"Sc 3d": {"electrons_per_atom": 1.9, "centre_eV": -1.68, "lower_mark_eV": -5.2, "upper_mark_eV": -0.2}, "Ag 4d": {"electrons_per_atom": 9.7, "centre_eV": -5.37, "lower_mark_eV": -5.8, "upper_mark_eV": -4.7}, "Zn 3d": {"electrons_per_atom": 9.9, "centre_eV": -7.23, "lower_mark_eV": -7.3, "upper_mark_eV": -7.1}}, "states_at_the_fermi_level_per_eV_per_atom": 0.69, "mean_states_per_eV_per_atom_in_ranges_from_the_fermi_level": {"−1.5 to 0 eV": 0.61, "−0.3 to 0 eV": 0.67, "0 to 0.3 eV": 0.81, "0 to 1.5 eV": 1.04}, "shares_at_the_fermi_level_percent": {"Sc 3d": 69, "Ag 4d": 3, "the rest": 28}, "states_at_the_fermi_level_per_eV_per_atom_of_its_element": {"Sc 3d": 0.95, "Ag 4d": 0.062, "Zn 3d": 0.017}}, "structure": {"cell": {"a": 3.385, "c": 10.175}, "sites": [["Sc", "1a", 0, 0, 0], ["Sc", "2g", 0, 0, 0.3399], ["Ag", "2h", 0.5, 0.5, 0.172], ["Zn", "1d", 0.5, 0.5, 0.5]], "relaxed_in": "r²SCAN", "starting_structure": "a calculated one from the Alexandria database"}, "ground_state": {"method": "r²SCAN", "program": "our DFT code", "energy_above_hull_meV_per_atom": 0, "magnetic_order": "none"}, "notes_on_the_results": {"notes": ["Within 1.5 eV of the Fermi level the density of states, per eV and atom and averaged over about 0.1 eV, is highest (1.69) at +0.50 eV. It stays above half of that from +0.18 to +0.68 eV. Within 1.5 eV of the Fermi level it is lowest (0.27) at +0.85 eV."]}, "run_times": {"this_property": ["Our DFT code, r²SCAN single point with density of states (6 atoms, 484 k-points, 2,527-point k-mesh for the density of states): 30 s on 4 vCPUs (AMD EPYC)."]}}